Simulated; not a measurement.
{"formula": "Ce3Pt3In2Sn", "space_group": "Amm2", "property": "electric field gradients and quadrupole couplings", "method": {"name": "r²SCAN", "program": "our DFT code", "known_error": "In our tests on 74 crystals, none a known magnet or with a U, 83 quadrupole couplings lay typically 10% from the measured ones, but small ones can be far off, and in four salts with nearly degenerate d orbitals Fe's Mössbauer splittings were mostly 1.6 to 3 times too large."}, "notes": ["The gradients are for atoms at rest. Vzz is the tensor's principal value of largest size. A coupling is the size of eQVzz/h, for the isotope's tabulated quadrupole moment Q (Stone, IAEA, INDC(NDS)-0833, 2021). A site's number counts its element's sites in the structure's order. The gradients are calculated with harder PAW data than usual, which can change the gradients at elements other than Pt by about a tenth.", "Spin–orbit coupling is left out, which can move the gradients at and beside Ce, Pt, In and Sn. In our tests it moved some heavy elements' by next to nothing, and Bi's in Bi₂Se₃ by over half.", "The gradients are those of the magnetic state, whose order, uneven filling of the orbitals or slight distortion can give a site a gradient or an asymmetry that the structure's symmetry forbids. Where it makes a site's atoms differ, the largest is given. An NQR line leaves out the hyperfine field of that order, which would split it.", "The remaining notes are on the crystal's structure and ground state.", "r²SCAN leaves the 4f electron of trivalent Ce at the Fermi level, which can make an insulator a metal. A partly filled 4f shell has several states in r²SCAN, and a calculation can end in one that is up to 0.1 eV per atom above the lowest.", "r²SCAN can give a metal moments that are too large, or that the real one lacks, and can choose the wrong order."], "caution": "Some of these results are doubtful; see the notes after them.", "values": {"sites": {"Ce1": {"Vzz_1e21_V_per_m2": null}, "Ce2": {"Vzz_1e21_V_per_m2": null}, "In": {"Vzz_1e21_V_per_m2": 4.01, "asymmetry": 0.48, "isotope": "115In", "quadrupole_coupling_size_MHz": 74.9, "highest_NQR_line_MHz": 12.2}, "Sn": {"Vzz_1e21_V_per_m2": 9.44, "asymmetry": 0.56}}}, "structure": {"cell": {"a": 4.143, "b": 13.192, "c": 7.607}, "sites": [["Ce", "2a", 0, 0, 0], ["Ce", "4d", 0, 0.2076, 0.3789], ["Pt", "2a", 0, 0, 0.5819], ["Pt", "4e", 0.5, 0.1669, 0.0859], ["In", "4e", 0.5, 0.124, 0.7109], ["Sn", "2b", 0.5, 0, 0.3374]], "relaxed_in": "r²SCAN", "starting_structure": "a calculated one from the Open Quantum Materials Database"}, "ground_state": {"method": "r²SCAN", "program": "our DFT code", "energy_above_hull_meV_per_atom": 0, "magnetic_order": "antiferromagnetic", "kind_of_order_is_decided_in_this_method": false}, "notes_on_the_results": {"notes": ["In 10²¹ V/m², Vzz comes out as −6.58 (asymmetry 0.51) at Ce1 and −6.03 (asymmetry 0.49) at Ce2. That isn't given as a value, since the f shell may be partly filled, and this calculation can't be relied on for which of its orbitals are filled.", "At Pt1, a coarser mesh of k-points changes the gradient by 20%.", "By Löwdin's projections, Pt1's d orbitals hold 8.98 electrons, and dxy + dx²−y² − (dxz + dyz)/2 − dz² is −0.05, with z along the axis of Vzz; Pt2's d orbitals hold 8.98 electrons, and dxy + dx²−y² − (dxz + dyz)/2 − dz² is +0.02, with z along the axis of Vzz. These counts move charge from anions to cations, so they compare only between sites with like neighbours, and to about 0.03 electron. A positive imbalance makes Vzz more positive, but uneven p orbitals, which aren't counted, often outweigh it.", "The gradient at Pt1 and Pt2 is what is left of large parts that cancel. In our repeats of gradients over 0.3 × 10²¹ V/m² that passed our other checks, our DFT code's and VASP's sizes differed by over a quarter at 3 of 36 sites of Pd and 12 of 55 of Pt.", "At In and Sn, a coarser mesh of k-points may change the gradient by up to a quarter, or by 0.04 × 10²¹ V/m² where it is small.", "The remaining notes are on the crystal's structure and ground state.", "The magnetic order is undecided, since the lowest states are too close to rank with confidence."]}, "run_times": {"this_property": ["Our DFT code, r²SCAN single point with electric field gradients, 2 runs (18 atoms, spin-polarised, 800 eV cutoff): 5.4 min (240 k-points) and 53 min (480 k-points) on 32 vCPUs.", "Our DFT code, r²SCAN single point (18 atoms, 240 k-points, spin-polarised): 9.1 min on 16 vCPUs (Intel Xeon).", "Together these used 34 vCPU-hours."]}}